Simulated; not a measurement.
{"formula": "Fe4N", "space_group": "Pm-3m", "property": "phonon spectrum", "method": {"name": "harmonic phonons by finite displacements in r²SCAN", "program": "The DFT code for the forces and phonopy 4.13 for the interpolation, with our own scripts for the force constants and sums", "known_error": "In our tests on crystals that r²SCAN makes magnetic metals, the highest optical frequency at Γ, without any longitudinal shift, was typically 4% from the measured one and at worst 19% (12 crystals), but it gave a stable ferromagnet (hcp Co) a large imaginary mode in two programs."}, "notes": ["The force constants are from frozen waves at 5 distinct wavevectors, on a superlattice that is at least 10 Å across.", "The electrons are smeared by 0.15 eV, which weakens any anomaly that comes from the Fermi surface.", "The sums over the modes are given whether or not the crystal survives to each temperature, and leave out anharmonicity, thermal expansion, the electrons' part and the spins' part.", "The k-points can move a metal's low modes far: in our tests a denser mesh raised one by half in one metal, and made a large imaginary one real in another.", "An instability that the Fermi surface causes between the calculated wavevectors could be missed, as could a weak one to a uniform strain.", "The Debye temperature is that of a Debye spectrum with the same mean frequency, and can lie far from the usual one, which rests on the sound waves.", "A negative frequency is an imaginary one.", "Wavevectors q are in the reciprocal axes of the conventional cell.", "The remaining notes are on the crystal's structure and ground state.", "r²SCAN can give a metal moments that are too large, or that the real one lacks, and can choose the wrong order."], "caution": "Some of these results are doubtful; see the notes after them.", "values": {"has_imaginary_modes": false, "highest_frequency_cm-1": 708, "optical_frequencies_at_gamma_cm-1": [171, 171, 171, 192, 192, 192, 260, 260, 260, 708, 708, 708], "frequencies_at_zone_boundary_cm-1": {"M": [94, 123, 123, 150, 150, 163, 169, 203, 203, 262, 280, 384, 621, 621, 697], "X": [99, 99, 101, 101, 164, 171, 172, 188, 188, 227, 227, 331, 626, 703, 703], "R": [106, 106, 106, 160, 160, 160, 269, 269, 269, 284, 284, 441, 629, 629, 629]}, "dispersion_cm-1": {"(ζ, 0, 0)": {"ζ = 0": [0, 0, 0, 171, 171, 171, 192, 192, 192, 260, 260, 260, 708, 708, 708], "ζ = 1/8*": [-13, -13, 68, 172, 172, 175, 188, 188, 189, 255, 255, 269, 696, 707, 707], "ζ = 1/4*": [19, 19, 116, 164, 164, 182, 182, 184, 184, 243, 243, 293, 667, 705, 705], "ζ = 3/8*": [59, 59, 137, 137, 146, 174, 180, 187, 187, 231, 231, 320, 638, 703, 703], "ζ = 1/2": [99, 99, 101, 101, 164, 171, 172, 188, 188, 227, 227, 331, 626, 703, 703]}, "(ζ, ζ, 0)": {"ζ = 0": [0, 0, 0, 171, 171, 171, 192, 192, 192, 260, 260, 260, 708, 708, 708], "ζ = 1/8*": [-13, 42, 86, 171, 173, 176, 182, 185, 194, 249, 254, 274, 694, 695, 706], "ζ = 1/4*": [49, 65, 149, 151, 162, 169, 173, 194, 215, 224, 256, 312, 661, 666, 701], "ζ = 3/8*": [80, 107, 130, 134, 155, 168, 192, 196, 201, 248, 272, 360, 632, 635, 698], "ζ = 1/2": [94, 123, 123, 150, 150, 163, 169, 203, 203, 262, 280, 384, 621, 621, 697]}, "(ζ, ζ, ζ)": {"ζ = 0": [0, 0, 0, 171, 171, 171, 192, 192, 192, 260, 260, 260, 708, 708, 708], "ζ = 1/8*": [44, 44, 101, 172, 172, 175, 175, 192, 192, 250, 250, 279, 693, 693, 695], "ζ = 1/4": [83, 83, 133, 158, 158, 164, 199, 218, 218, 251, 251, 333, 659, 659, 667], "ζ = 3/8*": [103, 103, 110, 155, 155, 163, 251, 255, 255, 272, 272, 406, 635, 635, 640], "ζ = 1/2": [106, 106, 106, 160, 160, 160, 269, 269, 269, 284, 284, 441, 629, 629, 629]}}, "density_of_states": {"bin_width_cm-1": 40, "percent_of_modes": [1, 4, 10, 16, 17, 13, 12, 2, 3, 2, 0, 0, 0, 0, 0, 6, 7, 7]}, "mean_frequency_cm-1": 281, "mean_frequency_by_element_cm-1": {"Fe": 198, "N": 613}, "debye_temperature_of_the_mean_frequency_K": 539, "widest_gap_cm-1": 180, "branch_groups": [{"branches": 12, "range_cm-1": [0, 441], "kinetic_energy_percent": {"Fe": 97}}, {"branches": 3, "range_cm-1": [621, 708], "kinetic_energy_percent": {"N": 89, "Fe": 11}}], "zero_point_energy_meV_per_atom": 52.3, "vibrational_free_energy_meV_per_atom": {"50 K": 52, "100 K": 49, "200 K": 36, "298 K": 13, "600 K": -94, "1000 K": -294}, "vibrational_entropy_J_per_K_mol_atoms": {"50 K": 2.1, "100 K": 7.7, "200 K": 18.0, "298 K": 25.8, "600 K": 41.5, "1000 K": 53.8}, "isochoric_heat_capacity_J_per_K_mol_atoms": {"50 K": 4.6, "100 K": 11.6, "200 K": 18.0, "298 K": 20.8, "600 K": 23.6, "1000 K": 24.4}, "isochoric_specific_heat_at_298_K_J_per_g_K": 0.438, "mean_on_site_force_constant_N_per_m": {"Fe": 169, "N": 326}, "rms_displacement_along_one_axis_at_298_K_Å": null, "rms_displacement_along_one_axis_at_0_K_Å": null}, "measured": ["The measured standard entropy is 31.23 J/(K·mol of atoms), at 298 K (quoted by Breže, “Račun fizikalno-kemijskih količin nitridov Fe₂.₃N za temperaturi 298 in 843 K”).", "A measured entropy includes any share of the spins and of the conduction electrons, and what expansion adds, which a value at a fixed volume leaves out.", "Measured: heat capacity 122.4 J/(mol K) (298 K).", "Measured: heat capacity 29.27 cal/(mol K) (298 K).", "Measured: heat capacity 122.59 J/(mol K), or 24.518 J/(K·mol of atoms) (298.15 K).", "Measured: standard entropy 155.6 J/(mol K), or 31.12 J/(K·mol of atoms) (298 K).", "Measured: standard entropy 155.3 J/(mol K) (298 K).", "Measured: standard entropy 37 cal/(mol K) (298 K)."], "structure": {"cell": {"a": 3.791}, "sites": [["Fe", "1a", 0, 0, 0], ["Fe", "3c", 0, 0.5, 0.5], ["N", "1b", 0.5, 0.5, 0.5]], "relaxed_in": "r²SCAN", "starting_structure": "a calculated one from the Materials Project"}, "ground_state": {"method": "r²SCAN", "program": "dft", "energy_above_hull_meV_per_atom": 21, "magnetic_order": "ferromagnetic"}, "notes_on_the_results": {"notes": ["No mode is imaginary at the wavevectors that were calculated. Between them the interpolation dips to 13i cm⁻¹ in a few modes, which is probably its own error. Calculated directly at q = (1/6, 0, 0), where it gave 13i, the lowest mode is 15 cm⁻¹.", "The zone's boundary is listed only where a wave doubles the cell. The softest mode there has 100% of its kinetic energy on Fe. Fe moves furthest.", "The displacements are unsettled and may be far off, and the sums at 50 to 200 K are less sure than the rest, since they rest on the longest waves, which the interpolation makes too soft.", "The forces are those of its calculated ferromagnetic order at 0 K.", "The dispersion's lines are in the reciprocal axes of the conventional cell, and run from Γ up to the wave that doubles the primitive cell. A point with * is interpolated, which is least sure for the lowest branches, and can make a real mode imaginary. Here the interpolation may well make the lowest modes too soft."]}, "run_times": {"this_property": ["r²SCAN single point, 2 runs (5 atoms, spin-polarised): 15 s (2,000 k-points) and 25 s (1,944 k-points) on 4 vCPUs (AMD EPYC).", "r²SCAN single point, 13 runs (spin-polarised): from 31 s (5 atoms, 2,000 k-points) to 5.8 min (30 atoms, 324 k-points) on 16 vCPUs, summing to 27 min.", "phonopy, phonon spectrum and thermal properties from given force constants (5 atoms): 1 s on 4 vCPUs (AMD EPYC).", "phonopy, phonon density of states from given force constants (5 atoms): 2 s on 4 vCPUs (AMD EPYC).", "phonopy, phonon dispersion from given force constants (5 atoms): 2 s on 4 vCPUs (AMD EPYC).", "Together these used 7.2 vCPU-hours."]}}